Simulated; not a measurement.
{"formula": "Sr3HoRhO6", "space_group": "R-3c", "property": "dielectric response", "method": {"name": "r²SCAN perturbation theory, at 0 K", "program": "our DFT code", "known_error": "In our tests against measurements, in r²SCAN, electronic permittivities under 5, in transition metals' compounds, were typically 10% off (4 crystals), and static ones under 20 were 4% off (85, mostly measured at room temperature); in oxides with 4f in the core, three electronic ones were within 7% and four static ones under 30 were 1 to 22% off."}, "notes": ["The indices and the reflectance, at normal incidence, hold well below the gap and above the vibrations, and the polarisability is by Clausius and Mossotti's relation. A single permittivity is a mean over directions, and the single index and the reflectance follow from the mean electronic permittivity. The principal indices are listed lowest first, and the birefringence is their spread.", "Tensors have x along a and y in the plane of a and b, and a Born tensor is that of the atom at its site's listed position, with a row for each direction of the field.", "The listed frequencies are harmonic, at Γ and transverse, with each degenerate set given once. Stability away from Γ wasn't calculated.", "The remaining notes are on the crystal's structure and ground state.", "Ho is calculated as trivalent, with its 4f electrons held in the core, so their moment and levels are left out. Its PAW file is pslibrary's, regenerated with an added f projector that was set by agreement with VASP.", "The gap in r²SCAN is usually too narrow, but the 4f levels that are left out, above all Pr's and Tb's, can really lie inside a wide gap, and make the real one narrower still."], "values": {"static_permittivity": 13.2, "electronic_permittivity": 4.43, "ionic_permittivity": 8.76, "refractive_index": 2.1, "principal_refractive_indices": [2.039, 2.039, 2.228], "birefringence": 0.189, "reflectance_below_the_gap": 0.126, "electronic_polarisability_Å3_per_formula_unit": 19.8, "static_permittivity_tensor": [[12.3, 0, 0], [0, 12.3, 0], [0, 0, 14.9]], "electronic_permittivity_tensor": [[4.16, 0, 0], [0, 4.16, 0], [0, 0, 4.96]], "born_charges_e": [{"site": "Sr", "mean": 2.63, "tensor": [[2.67, 0, 0], [0, 2.89, 0.36], [0, 0.26, 2.33]]}, {"site": "Ho", "mean": 3.51, "tensor": [[2.2, 0, 0], [0, 2.2, 0], [0, 0, 6.12]]}, {"site": "Rh", "mean": 1.41, "tensor": [[1.27, -0.04, 0], [0.04, 1.27, 0], [0, 0, 1.69]]}, {"site": "O", "mean": -2.14, "tensor": [[-1.66, 0.42, -0.17], [0.34, -2.28, 0.35], [-0.22, 0.4, -2.47]]}], "infrared_active_frequencies_cm-1": [113, 125, 132, 145, 161, 169, 188, 225, 247, 308, 348, 381, 400, 413, 457, 490, 529], "permittivity_that_each_adds": [0.08, 0.01, 0.24, 0.05, 0.33, 2.91, 0.87, 1.75, 0.1, 0.1, 0.16, 0.0, 0.92, 0.11, 0.23, 0.6, 0.29], "other_optical_frequencies_cm-1": [96, 112, 119, 122, 142, 154, 170, 186, 201, 212, 218, 226, 262, 287, 317, 370, 387, 388, 487, 487, 521, 539, 540, 554, 584], "highest_polar_longitudinal_frequency_cm-1": 602}, "structure": {"cell": {"a": 9.77, "c": 11.289}, "sites": [["Sr", "18e", 0.3694, 0, 0.25], ["Ho", "6a", 0, 0, 0.25], ["Rh", "6b", 0, 0, 0], ["O", "36f", 0.022, 0.1782, 0.387]], "relaxed_in": "r²SCAN", "starting_structure": "a calculated one from the Materials Project"}, "ground_state": {"method": "r²SCAN", "program": "our DFT code", "energy_above_hull_meV_per_atom": 0, "magnetic_order_without_4f_moments": "none"}, "notes_on_the_results": {"notes": ["Of the 8.76 that the ions add to the mean permittivity, 2.91 comes from the vibration at 169 cm⁻¹ (kinetic energy 45% Sr, 37% Rh and 18% O), 1.75 from that at 225 cm⁻¹ (34% Ho, 33% Rh and 29% O) and 0.92 from that at 400 cm⁻¹ (76% O and 22% Rh). The lowest vibration that adds 0.1 or more is at 132 cm⁻¹ (75% Sr and 13% Ho), and adds 0.24. The polar vibrations' mean frequency, weighted by what each adds and taken over inverse squares, is 206 cm⁻¹.", "The lowest optical vibration's kinetic energy is 63% Ho and 28% Sr, and the highest one's 100% O.", "The structure's symmetry forbids piezoelectricity."]}, "run_times": {"this_property": ["Our DFT code, r²SCAN DFPT Γ-point phonons, permittivity and Born charges with their ground state (22 atoms, 54 k-points, 96-point k-mesh for the field's response in a reduced basis): 7.8 min on 16 vCPUs (AMD EPYC)."]}}